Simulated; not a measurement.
{"formula": "Mg3Pd4Pt3P2", "space_group": "Cmmm", "property": "electric field gradients and quadrupole couplings", "method": {"name": "r²SCAN", "program": "dft", "known_error": "In our tests on 74 crystals, 83 quadrupole couplings of various elements lay typically 10% from the measured ones, and within 25% four times in five, though small ones can be far off."}, "notes": ["The gradients are for atoms at rest. Vzz is the tensor's principal value of largest size. A coupling is the size of eQVzz/h, for the isotope's tabulated quadrupole moment Q (Stone, IAEA, INDC(NDS)-0833, 2021). A site's number counts its element's sites in the structure's order.", "Spin–orbit coupling is left out, which can move the gradients at and beside Pt. In our tests it moved some heavy elements' by next to nothing, and Bi's in Bi₂Se₃ by over half."], "caution": "Some of these results are doubtful; see the notes after them.", "structure": {"cell": {"a": 3.856, "b": 26.685, "c": 3.935}, "sites": [["Mg", "2a", 0, 0, 0], ["Mg", "4i", 0, 0.206, 0], ["Pd", "4i", 0, 0.3675, 0], ["Pd", "4j", 0, 0.2872, 0.5], ["Pt", "2c", 0.5, 0, 0.5], ["Pt", "4j", 0, 0.1331, 0.5], ["P", "4j", 0, 0.4148, 0.5]], "relaxed_in": "r²SCAN", "starting_structure": "a calculated one from the Alexandria database"}, "values": {"sites": {"Mg1": {"Vzz_1e21_V_per_m2": 3.04, "asymmetry": 0.03, "Vzz_axis": "along b", "isotope": "25Mg", "quadrupole_coupling_size_MHz": 14.6, "highest_NQR_line_MHz": 4.39}, "Mg2": {"Vzz_1e21_V_per_m2": -0.58, "asymmetry": 0.79, "Vzz_axis": "along c", "isotope": "25Mg", "quadrupole_coupling_size_MHz": 2.8, "highest_NQR_line_MHz": 0.768}, "Pd1": {"Vzz_1e21_V_per_m2": null}, "Pd2": {"Vzz_1e21_V_per_m2": null}, "Pt1": {"Vzz_1e21_V_per_m2": null}, "Pt2": {"Vzz_1e21_V_per_m2": null}, "P": {"Vzz_1e21_V_per_m2": -4.3, "asymmetry": 0.36}}}, "ground_state": {"method": "r²SCAN", "program": "dft", "energy_above_hull_meV_per_atom": 81, "magnetic_order": "none"}, "notes_on_the_results": {"notes": ["In 10²¹ V/m², Vzz comes out as +6.25 (asymmetry 0.21) at Pd1, +7.46 (asymmetry 0.40) at Pd2, −42.4 (asymmetry 0.14) at Pt1 and +7.58 (asymmetry 0.76) at Pt2. That isn't given as a value, since it's what is left of large parts that cancel, on which our codes have disagreed.", "At P, a coarser mesh of k-points may change the gradient by up to a quarter, or by 0.04 × 10²¹ V/m² where it is small.", "The remaining notes are on the crystal's structure and ground state.", "The crystal's relaxation began in space group Amm2 with 12 atoms in the primitive cell, and ended within 0.03 Å of the higher symmetry of space group Cmmm."]}, "run_times": {"this_property": ["r²SCAN single point with electric field gradients, 2 runs (12 atoms): 14 s (585 k-points) and 21 s (1,040 k-points) on 16 vCPUs (AMD EPYC)."]}}